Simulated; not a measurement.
{"formula": "MgPdAu2", "space_group": "I-4m2", "property": "band gap", "method": {"name": "HSE06, without phonons or spin–orbit coupling", "program": "dft", "known_error": "In our tests HSE06 closed several narrow gaps, of up to 0.3 eV, and an optical one of 0.75 eV. A zero can also be false where the real crystal has a lower symmetry."}, "values": {"band_gap_eV": 0.0, "band_gap_with_spin_orbit_eV": null}, "structure": {"cell": {"a": 4.041, "c": 8.091}, "sites": [["Mg", "2a", 0, 0, 0], ["Pd", "2c", 0, 0.5, 0.25], ["Au", "2b", 0, 0, 0.5], ["Au", "2d", 0, 0.5, 0.75]], "relaxed_in": "r²SCAN", "starting_structure": "a calculated one from the Alexandria database"}, "ground_state": {"method": "r²SCAN", "program": "dft", "energy_above_hull_meV_per_atom": 33, "band_gap_eV": 0.0, "band_gap_with_spin_orbit_eV": 0.0, "magnetic_order": "none"}, "notes_on_the_results": {"notes": ["HSE06 with spin–orbit coupling wasn't run, since so plain a metal would have no gap with it either.", "The remaining notes are on the crystal's structure and ground state.", "The crystal lies 33 meV per atom above another structure of this formula, one from Alexandria in space group P4/mmm."]}, "run_times": {"this_property": ["HSE06 single point with band energies (4 atoms, 245 k-points, bands at 7 k-points): 10 s on 16 vCPUs (AMD EPYC)."]}}